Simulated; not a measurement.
{"formula": "LuU4O4S5", "space_group": "I4/mmm", "property": "Raman spectrum", "method": {"name": "harmonic modes at Γ, from force constants by displacements in r²SCAN", "program": "The DFT code, with our own scripts for the modes and their symmetries", "known_error": "In our tests on 8 metals, half of 23 measured Raman lines were met within 2.1%, but three were 13 to 15% off."}, "notes": ["Only a few kinds of bond are examined in naming a mode's motion, so it may also stretch others.", "The lines' areas aren't calculated.", "Scattering by magnons is left out.", "The k-points can move a metal's low modes far: in our tests a denser mesh raised one by half in one metal, and made a large imaginary one real in another.", "The vibrations are calculated without spin–orbit coupling, which can shift them with such heavy atoms.", "The remaining notes are on the crystal's structure and ground state.", "A partly filled 5f shell has several states in r²SCAN, and a calculation can end in one that is up to 0.1 eV per atom above the lowest, with another gap and another ranking of the magnetic orders.", "The ground state's moments on uranium are the spins alone, without the orbital moments that spin–orbit coupling brings. The real moments on uranium, and their order, may be quite different, or they may vanish.", "r²SCAN puts the filled 5f levels of uranium too high and the empty ones too low, which can close a gap, and then makes its magnetic order unreliable.", "r²SCAN can give a metal moments that are too large, or that the real one lacks, and can choose the wrong order."], "caution": "Some of these results are doubtful; see the notes after them.", "values": {"lines_allowed_by_symmetry": 12, "strongest_line_cm-1": null, "strongest_line_percent_of_area": null, "strongest_line_efficiency_1e-9_per_cm_per_sr": null, "total_efficiency_1e-9_per_cm_per_sr": null, "lines": [{"frequency_cm-1": 38, "symmetry": "Eg", "kinetic_energy_and_motion": "U 90%"}, {"frequency_cm-1": 64, "symmetry": "A1g", "kinetic_energy_and_motion": "U 93%"}, {"frequency_cm-1": 84, "symmetry": "Eg", "kinetic_energy_and_motion": "U 97%"}, {"frequency_cm-1": 157, "symmetry": "A1g", "kinetic_energy_and_motion": "U 98%"}, {"frequency_cm-1": 185, "symmetry": "Eg", "kinetic_energy_and_motion": "S 90%"}, {"frequency_cm-1": 233, "symmetry": "Eg", "kinetic_energy_and_motion": "S 91%"}, {"frequency_cm-1": 255, "symmetry": "A1g", "kinetic_energy_and_motion": "S 87%"}, {"frequency_cm-1": 296, "symmetry": "Eg", "kinetic_energy_and_motion": "O 88%; stretches U–O"}, {"frequency_cm-1": 315, "symmetry": "A1g", "kinetic_energy_and_motion": "S 94%"}, {"frequency_cm-1": 344, "symmetry": "B1g", "kinetic_energy_and_motion": "O 100%; stretches U–O"}, {"frequency_cm-1": 427, "symmetry": "A1g", "kinetic_energy_and_motion": "O 83%, S 15%; stretches U–O"}, {"frequency_cm-1": 465, "symmetry": "Eg", "kinetic_energy_and_motion": "O 100%; stretches U–O"}], "optical_modes_by_where_symmetry_allows_them": {"Raman": "5A1g + B1g + 6Eg", "infrared": "6A2u + 7Eu", "neither Raman nor infrared": "B2u"}}, "structure": {"cell": {"a": 3.837, "c": 34.293}, "sites": [["Lu", "2a", 0, 0, 0], ["U", "4e", 0, 0, 0.1913], ["U", "4e", 0, 0, 0.3867], ["O", "8g", 0, 0.5, 0.1504], ["S", "2b", 0, 0, 0.5], ["S", "4e", 0, 0, 0.0768], ["S", "4e", 0, 0, 0.2778]], "relaxed_in": "r²SCAN", "starting_structure": "a measured one from the Crystallography Open Database"}, "ground_state": {"method": "r²SCAN", "program": "dft", "energy_above_hull_meV_per_atom": 0, "magnetic_order": "ferromagnetic", "kind_of_order_is_decided_in_this_method": false}, "notes_on_the_results": {"notes": ["In r²SCAN the crystal has no gap, so any laser would be in resonance.", "Its stability wasn't tested further by a spectrum from frozen waves.", "The remaining notes are on the crystal's structure and ground state.", "The magnetic order is undecided, since the lowest states are too close to rank with confidence."]}, "run_times": {"this_property": ["r²SCAN finite-difference Γ-point phonons with their ground state (14 atoms, 324 k-points, spin-polarised): 32 min on 16 vCPUs (Intel Xeon)."]}}